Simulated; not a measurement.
{"material": "amorphous HfMgO₃ on monolayer MoTe₂", "family": "amorphous insulators on monolayer channels", "design": {"channel": "MoTe2", "host": "Hf", "guest": "Mg", "share": 0.5, "nitrogen": 0}, "what": "one periodic stack of amorphous HfMgO₃ and monolayer MoTe₂, with two interfaces", "formula": "Hf30Mg30Mo12H8O94Te24", "method": "A stack is periodic, with one perfect trigonal prismatic sheet of 12 formula units between the two faces of a film of the insulator. The film was melted and quenched alone by the learned potential PET-MAD, with every mass set to 25 u, and four hydrogens on each face, which extra anions balance (two H₂O in an oxide). Restraints kept it within 21 Å, the anions apart, and each hydrogen on an anion near its face. That potential, with D3's dispersion, laid the sheet on the film and set the stack's height. Then r²SCAN+rVV10 relaxed its atoms for up to about eight steps at Γ, and r²SCAN at one other k-point lined up the sheet and the film's middle by the potentials at their atoms. The insulator's edges are medians over 6 cells of the glass alone, which PET-MAD quenched and r²SCAN relaxed. They are from PBE0 with 1/ε∞ of exact exchange, in one snapshot of PET-MAD's zero-point and 300 K vibrations. The sheet is cut from the 2H crystal, as r²SCAN+rVV10 relaxes that. Its edges are the free sheet's in HSE06, each moved as spin–orbit coupling moves r²SCAN's. The code is our DFT code, but for the crystal, the spin–orbit shifts and the glass's ε∞, which are VASP's.", "check_against_measurements": {"summary": "This method failed its check, against 20 barriers for holes by photoemission on MoS₂ and WS₂ of one or more layers. A change of insulator was 1.31 eV off (root mean square), where 0.5 was allowed and predicting no change gives 1.28. The values were 1.0 eV off, and the worst, one each of TiO₂ and ZnO, 2.5 eV. Three changes of channel on silica were 0.95 eV off, against 0.57. Six conduction edges by internal photoemission were from 0.4 eV too low to 1.4 eV too high. These figures are from before hydrogen was tethered to the anions in the melt. The channel's gap, which the barrier for electrons subtracts, is unchecked, as are the density, the permittivity and the bonds.", "properties": {}}, "caveats": ["The barriers rest on the dipoles of the film's faces, which the potential and the assumed amount of hydrogen set, and the standard errors leave that out. The potential feels no long-range field, and nothing keeps a film unpolarised. So a stack's barriers are for the film's middle, between faces whose own can differ by 2 eV. An insulator that is grown on a sheet may meet it quite differently, and its screening of the sheet's gap isn't included.", "A stack has a gap if r²SCAN gives it over 0.3 eV at its one k-point. The others are averaged in, and the mean is unsound if they are the majority.", "By our own rule, a cell is partly crystallised if its cations' strongest Bragg peak is over half a perfect crystal's. Glassy ones have 0.15 to 0.4 of it, and some lie between.", "The hybrid's gaps of these glasses can miss those of real films by about 2 eV either way. Silica's is 9.9 eV against a measured 8.9 (Afanas'ev and Stesmans, 2000).", "The quick quench leaves defects in some films, such as molecules of water, or silicon with under four anions."], "this_stack": {"electron_barrier_ev": 1.998, "hole_barrier_ev": 2.795, "r2scan_gap_at_one_k_point_ev": 1.519}, "mean_of_all_stacks": {"electron_barrier_ev": 2.432, "hole_barrier_ev": 2.361, "percent_with_a_gap": 100.0}, "partly_crystallised": false, "strongest_bragg_peak_of_the_cations": 0.279, "closest_pair_across_without_hydrogen": {"atoms": "Te–O", "angstrom": 3.13}, "hydrogens_on_no_anion": 0, "oxygens_with_two_or_more_hydrogens": 0, "quench_ps": 15.0, "structure_from_learned_potential": {"lattice_angstrom": [[12.271, 0.0, 0.0], [-6.135, 10.627, 0.0], [0.0, 0.0, 24.764]], "sites_fractional": [["Mo", 0.1606, 0.667, 0.0681], ["Te", 0.8244, 0.3331, 0.993], ["Te", 0.8233, 0.3313, 0.1386], ["Mo", 0.325, 0.9987, 0.0658], ["Te", 0.9935, 0.6646, 0.9974], ["Te", 0.9907, 0.6644, 0.1401], ["Mo", 0.1557, 0.1663, 0.0659], ["Te", 0.8257, 0.8339, 0.9938], ["Te", 0.8216, 0.8321, 0.1391], ["Mo", 0.3232, 0.4983, 0.0653], ["Te", 0.9902, 0.167, 0.9926], ["Te", 0.9907, 0.1661, 0.1387], ["Mo", 0.49, 0.8323, 0.0658], ["Te", 0.1569, 0.5008, 0.9939], ["Te", 0.1586, 0.4983, 0.1391], ["Mo", 0.491, 0.3332, 0.0643], ["Te", 0.153, 0.9954, 0.9956], ["Te", 0.1584, 0.0001, 0.1375], ["Mo", 0.6581, 0.6658, 0.0652], ["Te", 0.3212, 0.3301, 0.9926], ["Te", 0.3246, 0.3322, 0.1374], ["Mo", 0.825, 0.0002, 0.066], ["Te", 0.4905, 0.6657, 0.9928], ["Te", 0.4904, 0.6638, 0.1371], ["Mo", 0.6573, 0.1666, 0.0652], ["Te", 0.3232, 0.8311, 0.9934], ["Te", 0.3267, 0.8353, 0.1398], ["Mo", 0.8231, 0.4978, 0.0668], ["Te", 0.49, 0.1647, 0.9923], ["Te", 0.4911, 0.1678, 0.137], ["Mo", 0.9882, 0.8304, 0.0683], ["Te", 0.66, 0.5004, 0.992], ["Te", 0.6558, 0.4984, 0.1379], ["Mo", 0.9908, 0.333, 0.0662], ["Te", 0.6574, 0.9989, 0.9935], ["Te", 0.6573, 0.0002, 0.1379], ["O", 0.4394, 0.6589, 0.4878], ["O", 0.4416, 0.4469, 0.8653], ["O", 0.8521, 0.6581, 0.7875], ["Mg", 0.7854, 0.5365, 0.61], ["O", 0.7284, 0.4055, 0.8527], ["O", 0.7362, 0.7737, 0.6619], ["O", 0.0308, 0.6935, 0.3299], ["O", 0.1022, 0.4937, 0.5334], ["O", 0.1835, 0.1693, 0.659], ["Hf", 0.3266, 0.131, 0.4312], ["Hf", 0.2986, 0.8721, 0.7538], ["O", 0.5178, 0.1202, 0.6663], ["Mg", 0.281, 0.7741, 0.6262], ["O", 0.2501, 0.5068, 0.412], ["Hf", 0.7579, 0.6616, 0.7212], ["Hf", 0.038, 0.7214, 0.8153], ["Hf", 0.0283, 0.1395, 0.3832], ["O", 0.0455, 0.9174, 0.585], ["O", 0.8593, 0.4263, 0.6596], ["O", 0.898, 0.6642, 0.671], ["O", 0.2626, 0.3917, 0.5289], ["O", 0.2139, 0.7295, 0.4226], ["Mg", 0.3288, 0.0474, 0.3143], ["O", 0.96, 0.7764, 0.4133], ["Hf", 0.2776, 0.3743, 0.8158], ["O", 0.4618, 0.2865, 0.6948], ["O", 0.4616, 0.0745, 0.2626], ["O", 0.4871, 0.8039, 0.2545], ["O", 0.5231, 0.9127, 0.468], ["O", 0.2815, 0.0407, 0.7432], ["Mg", 0.4804, 0.9376, 0.2932], ["O", 0.4034, 0.7327, 0.362], ["O", 0.8673, 0.2467, 0.5614], ["Mg", 0.1955, 0.5045, 0.6017], ["O", 0.7419, 0.299, 0.4593], ["O", 0.764, 0.5553, 0.4387], ["Hf", 0.9515, 0.18, 0.8061], ["O", 0.073, 0.1459, 0.553], ["O", 0.1902, 0.4187, 0.8728], ["O", 0.392, 0.4364, 0.6177], ["Hf", 0.8045, 0.3489, 0.8025], ["O", 0.5602, 0.0186, 0.3628], ["O", 0.3673, 0.5707, 0.801], ["O", 0.6494, 0.929, 0.7111], ["O", 0.0312, 0.2828, 0.457], ["Hf", 0.8665, 0.6667, 0.5002], ["O", 0.1293, 0.1833, 0.8116], ["O", 0.5488, 0.9251, 0.6099], ["O", 0.8707, 0.0175, 0.8442], ["Hf", 0.4716, 0.464, 0.6946], ["O", 0.0569, 0.7389, 0.5088], ["O", 0.9184, 0.7281, 0.8808], ["Mg", 0.0433, 0.6038, 0.5535], ["Hf", 0.1955, 0.053, 0.8121], ["O", 0.3793, 0.205, 0.358], ["O", 0.4957, 0.2454, 0.4701], ["O", 0.6511, 0.7693, 0.4136], ["O", 0.0962, 0.3227, 0.6243], ["Mg", 0.3902, 0.6421, 0.2911], ["Mg", 0.4087, 0.8726, 0.405], ["Mg", 0.0444, 0.3048, 0.5363], ["Mg", 0.3201, 0.1177, 0.6652], ["Hf", 0.8242, 0.9495, 0.7035], ["Hf", 0.4738, 0.8127, 0.5388], ["O", 0.7522, 0.1621, 0.6574], ["O", 0.2529, 0.9365, 0.6402], ["O", 0.9398, 0.3276, 0.8438], ["O", 0.7767, 0.8223, 0.7635], ["Mg", 0.7499, 0.5703, 0.8581], ["O", 0.3557, 0.7782, 0.6996], ["O", 0.6589, 0.498, 0.6706], ["O", 0.0241, 0.9031, 0.8111], ["Mg", 0.1289, 0.2744, 0.7029], ["O", 0.6983, 0.9241, 0.5328], ["Mg", 0.1395, 0.4136, 0.3473], ["O", 0.19, 0.9892, 0.4899], ["O", 0.1428, 0.5345, 0.6756], ["O", 0.4469, 0.5425, 0.3287], ["Mg", 0.7737, 0.336, 0.5365], ["Hf", 0.5867, 0.1138, 0.4585], ["O", 0.6893, 0.6942, 0.8627], ["Hf", 0.7275, 0.0704, 0.5839], ["Hf", 0.1983, 0.6941, 0.3423], ["O", 0.3444, 0.8749, 0.5547], ["O", 0.2095, 0.6635, 0.7828], ["Mg", 0.3737, 0.3638, 0.3495], ["O", 0.7764, 0.1639, 0.781], ["O", 0.9165, 0.0153, 0.4433], ["O", 0.3519, 0.1859, 0.5826], ["O", 0.5679, 0.7141, 0.5814], ["O", 0.5897, 0.5551, 0.7584], ["Mg", 0.9211, 0.3055, 0.6389], ["Hf", 0.061, 0.8397, 0.6575], ["O", 0.1006, 0.7664, 0.729], ["O", 0.4478, 0.6197, 0.6926], ["Hf", 0.1072, 0.4978, 0.8337], ["Hf", 0.4602, 0.6249, 0.4024], ["Hf", 0.7548, 0.8114, 0.5782], ["Hf", 0.0083, 0.5764, 0.6937], ["Hf", 0.0507, 0.8712, 0.338], ["Mg", 0.1924, 0.8971, 0.5544], ["O", 0.3744, 0.2487, 0.8079], ["O", 0.1245, 0.3933, 0.7687], ["O", 0.7434, 0.1041, 0.4325], ["O", 0.9523, 0.1337, 0.7267], ["Hf", 0.2482, 0.2684, 0.5908], ["Hf", 0.4445, 0.5438, 0.5454], ["Hf", 0.0392, 0.0126, 0.4994], ["O", 0.542, 0.468, 0.5239], ["O", 0.476, 0.0138, 0.7686], ["O", 0.1614, 0.9761, 0.2752], ["Mg", 0.1474, 0.8381, 0.4445], ["O", 0.8661, 0.5211, 0.5429], ["O", 0.9877, 0.4806, 0.4063], ["O", 0.6059, 0.1164, 0.5409], ["O", 0.1949, 0.9685, 0.3821], ["Mg", 0.9138, 0.5904, 0.3915], ["O", 0.2154, 0.8749, 0.8231], ["Hf", 0.8891, 0.2884, 0.4225], ["Mg", 0.5069, 0.3006, 0.5459], ["O", 0.6561, 0.2722, 0.7475], ["Mg", 0.8346, 0.8376, 0.4122], ["O", 0.3078, 0.8679, 0.321], ["O", 0.4301, 0.4388, 0.4238], ["Mg", 0.5212, 0.7861, 0.6623], ["O", 0.952, 0.2428, 0.3554], ["O", 0.1885, 0.2841, 0.3538], ["O", 0.0533, 0.6095, 0.8685], ["O", 0.2023, 0.56, 0.2993], ["Mg", 0.5807, 0.4345, 0.4503], ["Hf", 0.8478, 0.8452, 0.8373], ["O", 0.9831, 0.933, 0.6889], ["O", 0.2703, 0.0767, 0.8848], ["O", 0.1672, 0.1612, 0.444], ["O", 0.6531, 0.3407, 0.5892], ["Mg", 0.0234, 0.0483, 0.6238], ["Hf", 0.637, 0.0818, 0.725], ["O", 0.9536, 0.5061, 0.7705], ["Mg", 0.2398, 0.358, 0.4475], ["O", 0.3427, 0.6664, 0.5889], ["O", 0.3045, 0.3829, 0.731], ["Mg", 0.4622, 0.1828, 0.7606], ["O", 0.094, 0.6938, 0.6217], ["O", 0.4002, 0.019, 0.4343], ["O", 0.8417, 0.997, 0.6186], ["Mg", 0.4606, 0.0281, 0.5973], ["Mg", 0.6948, 0.9312, 0.4525], ["O", 0.7691, 0.6591, 0.5678], ["Mg", 0.149, 0.5536, 0.4556], ["Hf", 0.291, 0.5885, 0.7321], ["O", 0.8692, 0.8398, 0.5054], ["Hf", 0.6335, 0.3125, 0.6682], ["Mg", 0.5347, 0.6096, 0.823], ["O", 0.955, 0.963, 0.3465], ["H", 0.5314, 0.157, 0.2571], ["H", 0.5345, 0.818, 0.2221], ["H", 0.6453, 0.0356, 0.3675], ["H", 0.1531, 0.9838, 0.2369], ["H", 0.4135, 0.2726, 0.8432], ["H", 0.2802, 0.0068, 0.8956], ["H", 0.9562, 0.7396, 0.9162], ["H", 0.426, 0.4642, 0.9016]]}, "structure_after_r2scan": {"lattice_angstrom": [[12.271, 0.0, 0.0], [-6.135, 10.627, 0.0], [0.0, 0.0, 24.764]], "sites_fractional": [["Mo", 0.0904, 0.6429, 0.0722], ["Te", 0.7508, 0.3084, 0.9973], ["Te", 0.7499, 0.3064, 0.1457], ["Mo", 0.249, 0.9711, 0.0701], ["Te", 0.9175, 0.6384, 0.0032], ["Te", 0.9178, 0.6395, 0.1439], ["Mo", 0.0856, 0.1428, 0.0698], ["Te", 0.7522, 0.8087, 0.9979], ["Te", 0.7473, 0.8074, 0.145], ["Mo", 0.2464, 0.4685, 0.0693], ["Te", 0.916, 0.143, 0.9984], ["Te", 0.9175, 0.142, 0.1423], ["Mo", 0.4151, 0.8093, 0.0705], ["Te", 0.0824, 0.4748, 0.9975], ["Te", 0.0853, 0.4734, 0.1441], ["Mo", 0.4154, 0.3109, 0.0691], ["Te", 0.0796, 0.9704, 0.9987], ["Te", 0.0842, 0.976, 0.1418], ["Mo", 0.5869, 0.6422, 0.0704], ["Te", 0.2483, 0.3055, 0.9951], ["Te", 0.2501, 0.3072, 0.1431], ["Mo", 0.7491, 0.9727, 0.0708], ["Te", 0.4169, 0.6403, 0.9984], ["Te", 0.4144, 0.6381, 0.1408], ["Mo", 0.5876, 0.1437, 0.0709], ["Te", 0.25, 0.8072, 0.9966], ["Te", 0.2533, 0.8104, 0.1453], ["Mo", 0.747, 0.4688, 0.0724], ["Te", 0.4188, 0.1416, 0.9987], ["Te", 0.416, 0.1435, 0.141], ["Mo", 0.9132, 0.8074, 0.0728], ["Te", 0.5872, 0.476, 0.9977], ["Te", 0.5812, 0.4739, 0.1435], ["Mo", 0.9157, 0.3108, 0.0713], ["Te", 0.5836, 0.9751, 0.9979], ["Te", 0.5827, 0.9752, 0.1427], ["O", 0.4533, 0.6609, 0.4863], ["O", 0.4497, 0.4528, 0.8686], ["O", 0.8725, 0.6652, 0.7839], ["Mg", 0.7968, 0.5386, 0.6075], ["O", 0.7401, 0.4102, 0.8525], ["O", 0.7409, 0.7767, 0.6605], ["O", 0.0541, 0.703, 0.3275], ["O", 0.1204, 0.4994, 0.5317], ["O", 0.1942, 0.1718, 0.659], ["Hf", 0.3439, 0.134, 0.4283], ["Hf", 0.3136, 0.8973, 0.7444], ["O", 0.5486, 0.1314, 0.6624], ["Mg", 0.2986, 0.7825, 0.6273], ["O", 0.2655, 0.511, 0.4103], ["Hf", 0.7743, 0.6703, 0.7187], ["Hf", 0.0623, 0.7386, 0.8142], ["Hf", 0.0439, 0.1458, 0.3814], ["O", 0.0825, 0.9263, 0.5853], ["O", 0.871, 0.4276, 0.657], ["O", 0.9113, 0.6654, 0.6682], ["O", 0.2781, 0.3919, 0.5268], ["O", 0.2334, 0.7373, 0.4188], ["Mg", 0.3536, 0.0537, 0.3109], ["O", 0.9774, 0.7838, 0.4094], ["Hf", 0.2883, 0.3855, 0.8175], ["O", 0.4782, 0.2923, 0.6955], ["O", 0.4936, 0.0862, 0.2618], ["O", 0.5225, 0.8107, 0.2549], ["O", 0.5379, 0.916, 0.4677], ["O", 0.2985, 0.066, 0.7461], ["Mg", 0.5116, 0.9475, 0.2897], ["O", 0.4206, 0.7349, 0.3609], ["O", 0.8856, 0.2529, 0.5596], ["Mg", 0.2121, 0.5132, 0.6018], ["O", 0.7562, 0.3042, 0.4561], ["O", 0.7809, 0.5622, 0.4365], ["Hf", 0.9603, 0.1795, 0.8079], ["O", 0.0893, 0.148, 0.5514], ["O", 0.2082, 0.4408, 0.8733], ["O", 0.4089, 0.4398, 0.6161], ["Hf", 0.8135, 0.346, 0.8041], ["O", 0.5861, 0.0223, 0.3616], ["O", 0.3879, 0.5796, 0.798], ["O", 0.6604, 0.9308, 0.7124], ["O", 0.0476, 0.2836, 0.4546], ["Hf", 0.8812, 0.6702, 0.4986], ["O", 0.1413, 0.1939, 0.8155], ["O", 0.5701, 0.9308, 0.6085], ["O", 0.8811, 0.0203, 0.8472], ["Hf", 0.4831, 0.4701, 0.6949], ["O", 0.0722, 0.7377, 0.504], ["O", 0.941, 0.7466, 0.8786], ["Mg", 0.0561, 0.6052, 0.5525], ["Hf", 0.2083, 0.0648, 0.8155], ["O", 0.3979, 0.2102, 0.3556], ["O", 0.5084, 0.2473, 0.4697], ["O", 0.6679, 0.7732, 0.4121], ["O", 0.1168, 0.3302, 0.6228], ["Mg", 0.4113, 0.6472, 0.2887], ["Mg", 0.4297, 0.8781, 0.4023], ["Mg", 0.0639, 0.3108, 0.5343], ["Mg", 0.3325, 0.1281, 0.6678], ["Hf", 0.837, 0.9579, 0.7009], ["Hf", 0.4896, 0.8154, 0.5386], ["O", 0.782, 0.1563, 0.6574], ["O", 0.2757, 0.9357, 0.6605], ["O", 0.9505, 0.3265, 0.8452], ["O", 0.7955, 0.8319, 0.7611], ["Mg", 0.7756, 0.5806, 0.8531], ["O", 0.3714, 0.7856, 0.701], ["O", 0.6717, 0.5059, 0.6689], ["O", 0.0394, 0.9143, 0.8065], ["Mg", 0.1449, 0.2774, 0.7045], ["O", 0.7149, 0.9257, 0.5311], ["Mg", 0.1568, 0.4207, 0.3453], ["O", 0.2067, 0.9904, 0.4853], ["O", 0.1529, 0.5395, 0.6751], ["O", 0.4639, 0.5455, 0.3271], ["Mg", 0.7851, 0.3372, 0.5349], ["Hf", 0.6048, 0.1179, 0.4564], ["O", 0.7081, 0.6982, 0.86], ["Hf", 0.7493, 0.0745, 0.582], ["Hf", 0.222, 0.7042, 0.3386], ["O", 0.3615, 0.8871, 0.5576], ["O", 0.2124, 0.664, 0.7835], ["Mg", 0.3893, 0.367, 0.3475], ["O", 0.7871, 0.1638, 0.7812], ["O", 0.9334, 0.0162, 0.4406], ["O", 0.3657, 0.1888, 0.5845], ["O", 0.5791, 0.7144, 0.5784], ["O", 0.6066, 0.5641, 0.7567], ["Mg", 0.9398, 0.3109, 0.6373], ["Hf", 0.076, 0.8394, 0.6571], ["O", 0.1078, 0.7642, 0.7292], ["O", 0.4499, 0.6178, 0.6893], ["Hf", 0.1112, 0.5023, 0.833], ["Hf", 0.4759, 0.6276, 0.4014], ["Hf", 0.7663, 0.8122, 0.5774], ["Hf", 0.0159, 0.5756, 0.6947], ["Hf", 0.0697, 0.8792, 0.3338], ["Mg", 0.2042, 0.8906, 0.5474], ["O", 0.3909, 0.2551, 0.8156], ["O", 0.1437, 0.4038, 0.7686], ["O", 0.7633, 0.1089, 0.4335], ["O", 0.9688, 0.135, 0.729], ["Hf", 0.2613, 0.2726, 0.5912], ["Hf", 0.4597, 0.5437, 0.5431], ["Hf", 0.059, 0.0192, 0.4963], ["O", 0.5598, 0.472, 0.5217], ["O", 0.491, 0.0277, 0.7643], ["O", 0.1857, 0.9829, 0.2719], ["Mg", 0.1589, 0.8401, 0.4391], ["O", 0.8795, 0.5239, 0.5407], ["O", 0.0053, 0.4861, 0.4052], ["O", 0.6286, 0.1238, 0.5387], ["O", 0.2135, 0.9717, 0.3778], ["Mg", 0.9329, 0.5973, 0.389], ["O", 0.2367, 0.8923, 0.8185], ["Hf", 0.9063, 0.294, 0.4215], ["Mg", 0.5187, 0.3034, 0.5455], ["O", 0.6746, 0.28, 0.7458], ["Mg", 0.8519, 0.8432, 0.4066], ["O", 0.3365, 0.876, 0.3165], ["O", 0.4455, 0.442, 0.4225], ["Mg", 0.5363, 0.79, 0.6635], ["O", 0.9647, 0.247, 0.354], ["O", 0.2039, 0.2899, 0.3519], ["O", 0.0573, 0.6145, 0.8672], ["O", 0.2228, 0.5673, 0.2965], ["Mg", 0.5972, 0.4366, 0.4484], ["Hf", 0.864, 0.8527, 0.8351], ["O", 0.9875, 0.9264, 0.6848], ["O", 0.2436, 0.0632, 0.8938], ["O", 0.1842, 0.1649, 0.4409], ["O", 0.6665, 0.3458, 0.5881], ["Mg", 0.0406, 0.046, 0.6216], ["Hf", 0.6528, 0.0875, 0.7225], ["O", 0.9589, 0.4932, 0.768], ["Mg", 0.2553, 0.3613, 0.4453], ["O", 0.3561, 0.6756, 0.5879], ["O", 0.3209, 0.3776, 0.7337], ["Mg", 0.4806, 0.1986, 0.7645], ["O", 0.112, 0.7036, 0.6189], ["O", 0.4213, 0.0258, 0.4287], ["O", 0.8605, 0.9984, 0.6156], ["Mg", 0.4878, 0.0405, 0.5949], ["Mg", 0.711, 0.934, 0.4517], ["O", 0.7819, 0.6617, 0.5658], ["Mg", 0.1681, 0.563, 0.4538], ["Hf", 0.3012, 0.6001, 0.7334], ["O", 0.8948, 0.8478, 0.5078], ["Hf", 0.6483, 0.3226, 0.6678], ["Mg", 0.5514, 0.6129, 0.8225], ["O", 0.9749, 0.9715, 0.3426], ["H", 0.5598, 0.1681, 0.2517], ["H", 0.5915, 0.822, 0.2326], ["H", 0.6712, 0.0393, 0.3667], ["H", 0.1664, 0.9972, 0.2357], ["H", 0.4347, 0.3019, 0.848], ["H", 0.2685, 0.0018, 0.9026], ["H", 0.9688, 0.7448, 0.9149], ["H", 0.438, 0.493, 0.8999]]}, "definitions": "The barrier for holes is the channel's valence edge less the insulator's, and that for electrons is the insulator's conduction edge less the channel's. By our own rule, the glass's valence edge passes over one filled level for every 20 anions, which in oxides usually puts it 0.2 to 0.7 eV under the highest, and with nitrogen can put it further. Its conduction edge passes over up to as many empty levels that are spread over fewer than ten atoms.", "run_times": ["r²SCAN and HSE06 on the channel in our DFT code, 2 runs (3 to 12 atoms): 17 to 235 s each on 16 vCPUs (AMD EPYC, Intel Xeon).", "melt, quench and vibrations of the glass with PET-MAD, 6 runs (110 atoms): 1,648 to 2,528 s each on 4 vCPUs (AMD EPYC).", "r²SCAN relaxation of the glass in our DFT code, 6 runs (110 atoms): 123 to 495 s each on 16 vCPUs (AMD EPYC, Intel Xeon).", "levels of the glass in our DFT code, once with HSE06 and twice with dielectric-dependent PBE0, 6 runs (110 atoms): 381 to 506 s each on 16 vCPUs (AMD EPYC).", "melt and quench of the film with PET-MAD, 16 runs (162 atoms): 2,779 to 4,248 s each on 4 vCPUs (AMD EPYC).", "relaxation of the sheet on the film with PET-MAD and D3, 16 runs (198 atoms): 366 to 785 s each on 4 vCPUs (AMD EPYC, Intel Xeon).", "r²SCAN+rVV10 relaxation of the stack in our DFT code, 15 runs (198 atoms): 132 to 308 s each on 16 vCPUs (AMD EPYC, Intel Xeon).", "r²SCAN+rVV10 relaxation of the stack in our DFT code, with no result as it stopped with an error, 2 runs: 454 to 759 s each on 16 vCPUs (AMD EPYC, Intel Xeon)."]}